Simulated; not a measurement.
{"formula": "CaReBr6", "space_group": "R-3", "property": "magnetic ordering temperature, exchange couplings and magnons", "method": {"name": "r²SCAN+rVV10 fit to collinear orders' energies, with a classical Monte Carlo", "program": "The DFT code and UppASD 6.0.2", "known_error": "On insulators in our tests, it came within a quarter of the measured ordering temperature for 8 of 17, and was mostly too high."}, "notes": ["The couplings are from the energies of collinear orders, with the relaxed crystal held. 10 runs were made, in cells of up to 32 atoms. The k-meshes have 12 to 25 points.", "The Curie–Weiss temperature is much rougher than an ordering temperature, and can have the wrong sign where couplings compete.", "A coupling's neighbours are the number of such pairs that an atom of its first site has, on average.", "With the same couplings, quantum spins S would have mean-field and Curie–Weiss temperatures (S + 1)/S times as large as these classical ones.", "The values leave out spin–orbit coupling.", "The remaining notes are on the crystal's structure and ground state.", "Without a U, the gap in r²SCAN+rVV10 of a compound with moments on an open d shell can be several times too narrow.", "With spin–orbit coupling a gap in r²SCAN+rVV10 is usually too narrow, so it needn't be nearer the real one than the gap without.", "The magnetic orders were compared without spin–orbit coupling, which is strong on Re, and can change which is lowest.", "r²SCAN+rVV10 can choose the wrong magnetic order, or give one to a crystal that really has none."], "caution": "Some of these results are doubtful; see the notes after them.", "structure": {"cell": {"a": 6.622, "c": 18.353}, "sites": [["Ca", "3a", 0, 0, 0], ["Re", "3b", 0, 0, 0.5], ["Br", "18f", 0.0254, 0.3241, 0.4218]], "relaxed_in": "r²SCAN+rVV10", "starting_structure": "a calculated one from the Alexandria database"}, "values": {"neel_temperature_K": null, "mean_field_temperature_K": 28, "curie_weiss_temperature_K": -83, "model_keeps_the_order": true, "magnon_bandwidth_meV": null, "mean_spins_with_what_they_induce_μB": {"Re": 3.0}, "chief_couplings": [{"pair": "Re–Re", "distance_Å": 6.62, "neighbours": 6, "spins": "67% opposed", "J_meV": -1.96}, {"pair": "Re–Re", "distance_Å": 7.21, "neighbours": 6, "spins": "67% opposed", "J_meV": -1.62}]}, "ground_state": {"method": "r²SCAN+rVV10", "program": "dft", "energy_above_hull_meV_per_atom": 38, "magnetic_order": "antiferromagnetic"}, "notes_on_the_results": {"notes": ["They are fitted to E = −Σ J e·e over pairs of unit vectors, so a positive J favours parallel spins. There are 2 couplings, out to 7.2 Å, which take in those of longer bonds. The fit misses the energies by 0.22 meV per spin, where those energies span 14 meV per spin. So large a misfit could hide weak couplings that matter, so the results are rough.", "All of one atom's couplings add up to: Re +7.16 meV. In such a sum each counts as positive where it favours this order. In the model, parallel spins lie 14 meV per spin above this order, with the structure held.", "Cooled in UppASD, the model ends in a spiral or canted state, 0.03 meV per spin below this order. That gain is only 0.8% of the cooled state's energy. In that state the Re–Re pairs at 6.62 Å that are parallel in this order have a mean cosine of +0.71, and the Re–Re pairs at 6.62 Å that are opposed in this order have a mean cosine of −0.92. That is so near to this order that it counts as the same.", "In a classical Monte Carlo (UppASD) it orders at 9.2 K, against 28 K in mean field. In one direction the order has next to no stiffness, so the Monte Carlo's figure depends much on the shape of the sample that was simulated, and isn't given as a value.", "Since this order isn't stable in the model, it has no magnons."]}, "run_times": {"this_property": ["r²SCAN+rVV10 single point, 8 runs (spin-polarised): from 11 s (16 atoms, 24 k-points) to 29 s (32 atoms, 12 k-points) on 16 vCPUs (Intel Xeon), summing to 2.5 min.", "r²SCAN+rVV10 single point, 2 runs (16 atoms, 25 k-points, spin-polarised): 15 to 20 s each on 4 vCPUs (Intel Xeon).", "UppASD, classical Heisenberg Monte Carlo temperature scan with the model's ground state (2 spins and 12 couplings per cell, supercells of some thousands of spins): 19 s on 16 vCPUs (Intel Xeon).", "Together these used 47 vCPU-minutes."]}}